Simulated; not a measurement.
{"formula": "YThOsGa", "space_group": "Amm2", "property": "Mössbauer parameters", "of": {"nucleus": "189Os"}, "method": {"name": "r²SCAN", "program": "dft", "known_error": "These runs use's own PAW data, which differ from the ground state's."}, "notes": ["The parameters are for atoms at rest. Velocities are for the γ ray of 36.2 keV. The coupling is eQVzz, for the ground level's tabulated quadrupole moment Q of +860 mb (Stone, IAEA, INDC(NDS)-0833, 2021).", "The isomer shift is against a source of ¹⁸⁹Ir, from the density at the nucleus by a straight line that is fitted to the measured shifts of 5 sites. So few sites, none of them in an alloy, make the known error itself unsure, and three of them are complex ions, which we calculated in salts of our own choice. We haven't compared this nucleus's calculated couplings with measured ones.", "Spin–orbit coupling is left out, which can move the gradients at and beside Th and Os. In our tests it moved some heavy elements' by next to nothing, and Bi's in Bi₂Se₃ by over half."], "values": {"sites": {"Os": {"isomer_shift_mm_per_s": -1.66, "quadrupole_coupling_mm_per_s": -24.79, "Vzz_1e21_V_per_m2": -34.8, "asymmetry": 0.19, "Vzz_axis": "along c"}}}, "structure": {"cell": {"a": 3.945, "b": 4.146, "c": 11.436}, "sites": [["Y", "2a", 0, 0, 0], ["Th", "2b", 0.5, 0, 0.2741], ["Os", "2a", 0, 0, 0.7288], ["Ga", "2b", 0.5, 0, 0.5721]], "relaxed_in": "r²SCAN", "starting_structure": "a calculated one from the Alexandria database"}, "ground_state": {"method": "r²SCAN", "program": "dft", "energy_above_hull_meV_per_atom": 2, "magnetic_order": "none"}, "notes_on_the_results": {"notes": ["By Löwdin's projections in the DFT code, Os's d orbitals hold 7.13 electrons, and dxy + dx²−y² − (dxz + dyz)/2 − dz² is +0.11, with z along the axis of Vzz. These counts move charge from anions to cations, so they compare only between sites with like neighbours, and to about 0.03 electron. A positive imbalance makes Vzz more positive, but uneven p orbitals, which aren't counted, often outweigh it."]}, "run_times": {"this_property": ["r²SCAN single point with electric field gradients (4 atoms, 10,800 k-points): 97 s on 16 vCPUs (Intel Xeon).", "r²SCAN single point with electric field gradients on a coarser k-mesh as a check (4 atoms, 4,116 k-points): 78 s on 4 vCPUs (Intel Xeon).", "r²SCAN single point (4 atoms, 2,304 k-points): 89 s on 4 vCPUs (Intel Xeon).", "Together these used 37 vCPU-minutes."]}}